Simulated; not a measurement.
{"formula": "Sr3In2O5Br2", "space_group": "I4/mmm", "property": "refractive index and optical absorption", "method": {"name": "r²SCAN+rVV10 by independent particles, moved to HSE06's gap, without excitons, local fields, phonons or spin–orbit coupling", "program": "dft", "known_error": "In our tests on 54 crystals with direct gaps over 1.2 eV, it missed the refractive index measured below the gap by 3% on average, while Abbe numbers were about a quarter too high, and absorption near the edge was often only half the measured."}, "notes": ["The onsets share the error of HSE06's gap. In our tests on 31 oxides and halides of Zn, Cd, Ga, In, Ge, Sn or Sb, HSE06's gap was nearly always narrower than the measured one, by 0.55 eV on average.", "The remaining notes are on the crystal's structure and ground state.", "The gap of an oxide of Zn, Cd, In or tetravalent Sn in r²SCAN+rVV10 is often half the real one."], "caution": "The crystal's structure or ground state is in some doubt; see the notes after the results.", "structure": {"cell": {"a": 4.171, "c": 25.04}, "sites": [["Sr", "2a", 0, 0, 0], ["Sr", "4e", 0, 0, 0.1529], ["In", "4e", 0, 0, 0.4178], ["O", "2b", 0, 0, 0.5], ["O", "8g", 0, 0.5, 0.093], ["Br", "4e", 0, 0, 0.2952]], "relaxed_in": "r²SCAN+rVV10", "starting_structure": "a calculated one from the Alexandria database"}, "values": {"refractive_index_at_long_wavelengths": 1.92, "electronic_permittivity": 3.68, "refractive_index_at_589_nm": 1.96, "birefringence_at_long_wavelengths": 0.005, "birefringence_at_589_nm": 0.007, "abbe_number": 32, "onset_of_direct_absorption_at_1_per_μm_eV": 4.27, "onset_above_band_gap_eV": 1.05, "onset_of_direct_absorption_at_10_per_μm_eV": 5.39, "direct_absorption_at_589_nm_per_μm": 0, "efficiency_of_an_ideal_solar_cell_0.5_μm_thick_by_direct_absorption_percent": 0.0}, "ground_state": {"method": "r²SCAN+rVV10", "program": "dft", "energy_above_hull_meV_per_atom": 49, "magnetic_order": "none"}, "notes_on_the_results": {"notes": ["Every transition is moved up by 0.81 eV, which makes the least direct gap 4.22 eV, as in HSE06. The band gap in HSE06 is 3.22 eV, and without phonons nothing is absorbed between the two.", "The transition across r²SCAN+rVV10's least direct gap, at Γ, is allowed: its Kane energy 2|p|²/m is 2.62 eV, as a mean over polarisations (0.00 across c and 7.9 along c). Another strong transition lies only 0.08 eV higher, and isn't counted.", "The polarisations' onsets lie close together: their spread, from where one reaches 1 per μm to where all do, is 0.08 eV.", "Up to 11 eV, the mean ε₂, smoothed by 0.1 eV, has peaks of 5.4 at 7.6 eV and 6.4 at 8.5 eV.", "The remaining notes are on the crystal's structure and ground state.", "The crystal's strongest bonds, judged by their lengths, formed layers before its relaxation, and now form a three-dimensional network."]}, "run_times": {"this_property": ["HSE06 single point with band energies (12 atoms, 49 k-points, bands at 3 k-points): 15 s on 16 vCPUs (Intel Xeon).", "r²SCAN+rVV10 single point with independent-particle optics (12 atoms, 100 k-points, 50-point k-mesh for the optics, 109 bands, k·p interpolation between the k-points): 64 s on 4 vCPUs (Intel Xeon).", "r²SCAN+rVV10 single point with independent-particle optics (12 atoms, 100 k-points, 1 k-point for the optics, 37 empty bands): 31 s on 4 vCPUs (Intel Xeon).", "Together these used 10 vCPU-minutes."]}}